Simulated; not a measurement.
{"formula": "La3Co4Ge4", "space_group": "C2/m", "property": "relaxed structure and formation energy", "method": {"name": "r²SCAN", "program": "dft", "known_error": "On magnetic metals in our tests, it missed measured formation enthalpies by 0.08 eV per atom and volumes by 2% on average. Its competing phases and elements may have used any of our builds. Put on one zero, their energies agreed within 0.13 meV per atom in nine of ten, but about one magnetic run in fifty ended in another state."}, "notes": ["A learned potential took the relaxation's first steps, and DFT finished it. No distortion of lower symmetry was looked for, except any that an order of spins or orbitals brings, so the crystal may be unstable against one.", "The hull is built from a list of measured and predicted phases of these elements, in the same method. Most of those were relaxed by a learned potential and then loosely by DFT, which in a few left the potential's cell as it was.", "In our tests the cohesive energies of 22 transition metals missed by 0.4 eV per atom on average, and a compound carries its elements' errors in proportion.", "The states at the Fermi level are averaged over about 0.1 eV.", "A label such as La1 counts that element's sites, in the structure's order.", "The formation energy is relative to double hcp La, ferromagnetic fcc Co (lower in r²SCAN than its usual form) and diamond Ge.", "r²SCAN puts the magnetic metals Cr, Fe and Co too low in energy beside many of their compounds, so one that has been made can seem unstable, most of all where that element is among its competing phases. In our tests, the formation energies of CoSb, Co₂P, Zr₂Co, HfCo₂, FeGe, FeSi and Cr₃Si lay about 0.1 to 0.2 eV per atom above measured ones, but those of Pt's alloys with Cr or Fe (CrPt₃, FePt, FePt₃ and Fe₃Pt) lay about as far below.", "r²SCAN can give a metal moments that are too large, or that the real one lacks, and can choose the wrong order."], "caution": "Some of these results are doubtful; see the notes after them.", "values": {"formation_energy_eV_per_atom": -0.514, "energy_above_hull_meV_per_atom": 75, "cohesive_energy_eV_per_atom": 4.72, "band_gap_eV": 0.0, "states_at_fermi_level_per_eV_per_atom": 0.43, "unenhanced_sommerfeld_coefficient_mJ_per_K2_per_mol_of_atoms": 1.02, "density_g_per_cm3": 7.16, "volume_Å3_per_atom": 19.89, "magnetic_order": "antiferromagnetic", "kind_of_order_is_decided_in_this_method": true, "net_moment_μB_per_formula_unit": 0.0, "dimensions_of_bonding": 3, "is_polar": false, "nearest_neighbours_Å": {"Co–Ge": 2.36, "La–Co": 3.07}, "neighbours": {"La1": "4 Co at 3.19 Å and 8 Ge (4 at 3.26 and 4 at 3.32 Å)", "La2": "8 Co at 3.07 to 3.43 Å and 6 Ge (2 at 3.18, 2 at 3.22 and 2 at 3.28 Å) [1 more Ge at 3.45 Å]", "Co1": "4 Ge (1 at 2.42, 2 at 2.43 and 1 at 2.48 Å), 4 Co (2 at 2.91 and 2 at 3.15 Å) and 4 La (1 at 3.07, 1 at 3.14 and 2 at 3.17 Å)", "Co2": "3 Ge (1 at 2.36, 1 at 2.42 and 1 at 2.45 Å) and 6 La (2 at 3.18, 2 at 3.19 and 2 at 3.43 Å)", "Ge1": "5 Co at 2.42 to 2.48 Å and 4 La (2 at 3.18 and 2 at 3.28 Å) [1 more La at 3.45 Å]", "Ge2": "2 Co at 2.36 and 2.42 Å, 1 Ge at 2.58 Å and 6 La (2 at 3.22, 2 at 3.26 and 2 at 3.32 Å)"}, "lowest_mixture_of_other_formulas": [{"formula": "LaCo2Ge2", "space_group": "I4/mmm", "share_of_atoms": 0.636, "formation_energy_eV_per_atom": -0.537, "structure_is_from": "the Materials Project"}, {"formula": "La4Ge3", "space_group": "I-43d", "share_of_atoms": 0.255, "formation_energy_eV_per_atom": -0.974, "structure_is_by_analogy": true}, {"formula": "Co", "share_of_atoms": 0.109}], "energy_above_that_mixture_meV_per_atom": 75}, "structure": {"cell": {"a": 24.203, "b": 4.293, "c": 4.265, "beta": 99.23}, "sites": [["La", "2a", 0, 0, 0], ["La", "4i", 0.1541, 0, 0.6698], ["Co", "4i", 0.2486, 0, 0.269], ["Co", "4i", 0.4011, 0, 0.9273], ["Ge", "4i", 0.2987, 0, 0.8066], ["Ge", "4i", 0.4461, 0, 0.4605]], "relaxed_in": "r²SCAN", "before_relaxation": {"source": "a calculated one from the Open Quantum Materials Database", "space_group": "Immm", "cell": {"a": 4.133, "b": 4.146, "c": 24.543}, "sites": [["La", "2a", 0, 0, 0], ["La", "4j", 0.5, 0, 0.3513], ["Co", "4i", 0, 0, 0.2496], ["Co", "4j", 0.5, 0, 0.1009], ["Ge", "4i", 0, 0, 0.4472], ["Ge", "4j", 0.5, 0, 0.2]]}}, "notes_on_the_results": {"notes": ["The crystal's relaxation began in space group Immm with 11 atoms in the primitive cell, and didn't keep that symmetry.", "Another structure of this formula, one from Alexandria in space group I-43m, lies 35 meV per atom below the crystal. That structure has a formation energy of −0.549 eV per atom and 18.8 Å³ per atom, and is listed with 11 atoms in its primitive cell. On its own mesh of k-points, that structure's gap is zero in r²SCAN."]}, "run_times": {"relaxation_and_ground_state": ["The learned potential PET-OMat, first guess at the structure, which DFT may not use (11 atoms): 6 s on 4 vCPUs (AMD EPYC).", "r²SCAN single point (11 atoms, 49 k-points, spin-polarised): 3.6 min on 4 vCPUs (AMD EPYC).", "r²SCAN relaxation, 7 runs (spin-polarised): from 29 s (11 atoms, 200 k-points, 6 steps) to 2.5 min (22 atoms, 120 k-points, 6 steps) on 16 vCPUs, summing to 8.5 min.", "r²SCAN single point, 7 runs (11 atoms, 200 k-points, light settings): from 10 s to 88 s (spin-polarised) on 4 vCPUs, summing to 5.5 min.", "r²SCAN single point, 23 runs (spin-polarised): from 13 s (22 atoms, 100 k-points, light settings) to 1.7 min (22 atoms, 240 k-points) on 16 vCPUs, summing to 17 min.", "r²SCAN single point with band energies (22 atoms, 240 k-points, bands at 138 k-points, spin-polarised): 65 s on 16 vCPUs (AMD EPYC).", "Together these used 7.6 vCPU-hours."]}}